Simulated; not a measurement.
{"material": "amorphous Ta₆₄La₃₆ oxide", "nominal_atomic_percent": {"La": 11.46, "O": 68.15, "Ta": 20.38}, "how_its_cells_were_made": "The learned potential PET-MAD-S 1.6 cooled 6 melts of about 100 atoms (starting temperature 4000 to 4400 K) at 88 to 97 K/ps, with its pressure corrected to DFT's, to 45% of their starting temperature, and then to 300 K in a few ps. VASP, in r²SCAN+rVV10 without spin, then relaxed each glass's atoms and volume at 0 K. Springs kept the hot anions from pairing. So fast a quench leaves more disorder than a real glass has, and the composition may really crystallise or unmix.", "cell": "Number 1 of 6. One cell's values scatter about the glass's.", "atoms_in_the_cell": {"La": 12, "O": 68, "Ta": 20}, "structure": {"method": "A learned potential's quench, last relaxed in r²SCAN+rVV10 by our DFT code.", "cubic_cell_side_angstrom": 11.28, "positions_angstrom": {"La": [[3.45, 2.55, 7.55], [7.97, 4.23, 3.42], [2.75, 11.19, 4.77], [11.09, 5.6, 1.94], [3.18, 6.82, 7.54], [8.71, 3.56, 10.51], [11.03, 1.75, 6.06], [4.74, 6.06, 2.37], [6.97, 0.79, 7.26], [8.3, 8.07, 7.15], [5.08, 0.99, 10.61], [2.48, 7.88, 11.15]], "O": [[7.35, 5.68, 7.35], [9.57, 3.41, 1.51], [0.07, 7.58, 0.36], [7.43, 8.76, 1.1], [1.08, 0.88, 2.96], [9.47, 8.33, 2.75], [9.71, 5.64, 4.0], [9.86, 6.28, 6.92], [6.7, 9.68, 6.55], [7.64, 10.27, 3.4], [3.85, 0.25, 2.66], [0.55, 1.09, 0.49], [4.93, 5.04, 7.93], [10.85, 2.69, 9.98], [5.64, 8.87, 3.33], [10.31, 10.98, 10.24], [10.24, 8.19, 5.56], [8.48, 2.92, 8.16], [4.46, 9.92, 10.19], [2.6, 0.04, 7.01], [5.26, 6.93, 6.04], [10.05, 2.19, 3.78], [9.54, 5.7, 0.11], [3.41, 3.65, 2.82], [5.0, 7.57, 0.46], [3.52, 8.77, 5.01], [10.14, 10.77, 4.34], [2.19, 10.06, 0.86], [7.36, 7.9, 4.86], [3.04, 7.89, 2.36], [2.16, 2.31, 5.27], [3.88, 4.3, 5.84], [2.31, 8.79, 8.88], [4.81, 0.54, 8.36], [1.26, 9.49, 4.03], [0.87, 4.66, 4.38], [6.82, 4.96, 10.24], [1.96, 3.87, 10.37], [0.41, 7.19, 3.59], [6.82, 1.33, 3.11], [7.07, 8.97, 9.73], [1.36, 6.92, 5.88], [5.78, 2.84, 6.66], [4.49, 4.48, 0.54], [9.53, 8.29, 9.42], [4.64, 3.03, 9.6], [3.78, 6.33, 9.79], [2.18, 0.36, 9.6], [5.16, 10.91, 4.87], [10.58, 4.08, 6.3], [8.73, 10.43, 7.92], [5.89, 4.82, 4.27], [3.14, 5.99, 4.12], [0.84, 6.21, 9.54], [5.76, 10.67, 1.09], [0.93, 3.42, 1.75], [3.21, 1.88, 0.62], [8.46, 1.15, 5.48], [2.17, 5.66, 1.18], [7.87, 4.0, 5.67], [7.18, 6.36, 2.46], [1.91, 4.69, 7.68], [11.04, 0.35, 7.83], [7.47, 0.48, 9.96], [10.03, 4.94, 9.0], [4.38, 9.12, 7.27], [1.07, 2.43, 8.12], [9.4, 0.68, 1.84]], "Ta": [[11.02, 6.0, 5.39], [10.8, 1.98, 1.97], [8.66, 10.28, 9.7], [8.64, 0.62, 3.69], [5.71, 11.0, 3.04], [8.89, 4.51, 7.23], [5.5, 8.72, 5.48], [5.92, 4.67, 6.18], [2.15, 0.47, 1.42], [10.45, 6.85, 10.21], [7.57, 8.14, 2.93], [2.65, 3.86, 0.88], [2.31, 7.7, 4.01], [10.7, 9.01, 4.02], [5.93, 9.05, 11.23], [0.39, 0.95, 9.46], [0.7, 4.21, 9.0], [3.4, 10.26, 8.4], [2.64, 4.01, 4.47], [5.03, 4.88, 9.86]]}}, "density": {"method": "The volume that VASP's r²SCAN+rVV10 gave after the learned potential's quench.", "known_error": "It was 4% from the measured density (root mean square) in 45 oxide glasses and dense films.", "g_per_cm3": 7.37}, "thermal_conductivity": {"method": "Calculated by the harmonic theory of Allen and Feldman, in r²SCAN+rVV10 without spin, by our plane-wave PAW DFT code. That relaxed the cell's atoms again at its volume, to 0.003 eV/Å, and found its force constants by perturbation theory, at 500 eV and Γ. They were interpolated to 4×4×4 wavevectors, with the long-ranged forces of the Born charges. A mode's diffusivity sums its couplings to the others by the heat flux, and we gave that sum's delta function a Gaussian's standard deviation of 1 meV, which is four spacings of the lower half of the modes. The modes have Bose–Einstein statistics, and the structure is frozen at every temperature. Anharmonicity, the long free paths of sound waves, any electrons' heat and a film's interfaces are left out.", "known_error": "It usually reads low, and it failed its check on films. For about 55 bulk oxide glasses at room temperature, it gave a median 0.8 of the measured value, and 0.65 to 1.1 for eight in ten. About a quarter of those were measured as diffusivities, which we multiplied by our own heat capacities. For 19 oxide and nitride films the median was 0.8 too, but that range was 0.5 to 1.6, and it predicted the changes between one laboratory's films no better than assuming none. In–Zn and In–Ga–Zn oxides read 0.45 to 0.75, and no oxide of Hf or Zr could be checked. Other temperatures are nearly unchecked, and the cold values can be much lower still, as Si₃N₄'s was at 100 K.", "at_300_k_w_per_m_k": 0.682, "along_x_y_and_z_at_300_k_w_per_m_k": [0.746, 0.648, 0.651], "by_temperature_w_per_m_k": {"100 K": 0.364, "150 K": 0.488, "200 K": 0.576, "250 K": 0.638, "300 K": 0.682, "400 K": 0.737, "500 K": 0.767, "600 K": 0.786}}, "dielectric_response": {"method": "Perturbation theory in r²SCAN+rVV10 by our DFT code, on a shifted 2×2×2 mesh, with the ions' part from the harmonic modes at Γ. One soft mode can dominate that part in a cell.", "known_error": "These weren't themselves checked against measurements. In 356 oxide cells both constants were a median 2% above those of a method in VASP, whose static constant erred by about 25% against measured oxides. That one was 1.6 to 1.8 times too high for five of nine films with much La or Zr, and only 0.4 to 0.6 of the four highest measured constants, those of Nb₂O₅, SrTa₂O₆, LaLuO₃ and a bismuth borate.", "electronic_dielectric_constant": 4.22, "static_dielectric_constant": 19.6, "mean_born_charges_e": {"La": 4.37, "O": -2.44, "Ta": 5.69}}, "run_times": ["r²SCAN+rVV10 relaxation, perturbation theory with a field and Allen–Feldman sums in our DFT code (100 atoms): 561 s on 16 vCPUs (AMD EPYC)."]}